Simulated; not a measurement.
{"formula": "Ca3Au2Zn2P4", "space_group": "P-3m1", "property": "plasma frequency and Fermi velocity", "method": {"name": "r²SCAN", "program": "The DFT code and BoltzTraP2 26.3.1", "known_error": "In our tests on 28 metals, its plasma frequencies missed the measured ones by 13% in the median and were mostly too high, most of all in the magnets Fe and FeSn, at 1.7 and 2.6 times the measured."}, "caution": "Some of these results are doubtful; see the notes after them.", "structure": {"cell": {"a": 4.181, "c": 14.682}, "sites": [["Ca", "1a", 0, 0, 0], ["Ca", "2c", 0, 0, 0.2737], ["Au", "2d", "1/3", "2/3", 0.137], ["Zn", "2d", "1/3", "2/3", 0.5616], ["P", "2d", "1/3", "2/3", 0.393], ["P", "2d", "1/3", "2/3", 0.8627]], "relaxed_in": "r²SCAN", "starting_structure": "a calculated one, made by putting other elements into a structure from the Materials Project or the Crystallography Open Database and relaxing it with the learned potential PET-OMat"}, "values": {"plasma_frequency_eV": null, "rms_fermi_velocity_1e5_m_per_s": null, "resistivity_times_mean_free_path_1e-16_ohm_m2": null}, "ground_state": {"method": "r²SCAN", "program": "dft", "energy_above_hull_meV_per_atom": 21, "magnetic_order": "none"}, "notes_on_the_results": {"notes": ["BoltzTraP2 interpolated the bands from 16710 irreducible k-points. The sums over the Fermi surface are at 300 K, without spin–orbit coupling. The plasma frequency is Drude's, unscreened. All electrons are taken to have one mean free path λ, which isn't calculated. Correlations that make electrons heavier are left out. The figures below failed a check, so they are only a guide, and aren't given as values.", "The plasma frequency is 1.43 eV in the ab plane and 0.21 along c, with a root mean square of 1.17. The root-mean-square velocity is 3.87 × 10⁵ m/s. On their own k-mesh, these sums have 0.071 states per eV and atom at the Fermi level.", "The resistivity times λ is 116 × 10⁻¹⁶ Ω m² in the ab plane and 2000 along c, with a harmonic mean of 169. A product of over 999 isn't given as a value, since it is only rough, and the k-mesh's noise can make it far too low.", "These figures aren't settled: between the two densest k-meshes that were used, the lowest, the middle and the highest plasma frequency differ by 0.00, 0.09 and 0.09 eV, and their root mean square by 6%.", "The remaining notes are on the crystal's structure and ground state.", "The ground state's bands, in r²SCAN, touch or overlap only slightly, and that functional can close a real gap."]}, "run_times": {"this_property": ["r²SCAN single point with band energies (11 atoms, 225 k-points, bands at 54 k-points): 21 s on 4 vCPUs (AMD EPYC).", "r²SCAN single point with band energies, 25 runs (11 atoms, 225 k-points): from 10 s (bands at 122 k-points) to 55 s (bands at 1,671 k-points) on 16 vCPUs, summing to 14 min.", "BoltzTraP2, band interpolation and Boltzmann transport, 5 runs (11 atoms, 7 bands): from 3 s (54 irreducible k-points) to 42 s (2,138 irreducible k-points) on 4 vCPUs (AMD EPYC), summing to 63 s.", "BoltzTraP2, band interpolation and Boltzmann transport, 2 runs (11 atoms, 7 bands): 2.5 min (6,080 irreducible k-points) and 24 min (16,710 irreducible k-points) on 32 vCPUs.", "Together these used 18 vCPU-hours."]}}